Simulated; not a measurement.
{"formula": "Sr2RhCu3Sb4", "space_group": "P-4m2", "property": "plasma frequency and Fermi velocity", "method": {"name": "r²SCAN", "program": "The DFT code and BoltzTraP2 26.3.1", "known_error": "In our tests on 28 metals, its plasma frequencies missed the measured ones by 13% in the median and were mostly too high, most of all in the magnets Fe and FeSn, at 1.7 and 2.6 times the measured."}, "notes": ["BoltzTraP2 interpolated the bands from 1470 irreducible k-points. The sums over the Fermi surface are at 300 K, without spin–orbit coupling. The plasma frequency is Drude's, unscreened. All electrons are taken to have one mean free path λ, which isn't calculated. Correlations that make electrons heavier are left out."], "values": {"plasma_frequency_eV": 3.7, "rms_fermi_velocity_1e5_m_per_s": 5.7, "resistivity_times_mean_free_path_1e-16_ohm_m2": 22.7, "lowest_plasma_frequency_eV": 2.2, "highest_plasma_frequency_eV": 4.26, "resistivity_times_mean_free_path_along_best_axis_1e-16_ohm_m2": 17.7, "resistivity_times_mean_free_path_along_worst_axis_1e-16_ohm_m2": 50.8}, "structure": {"cell": {"a": 4.628, "c": 10.464}, "sites": [["Sr", "2g", 0, 0.5, 0.2397], ["Rh", "1a", 0, 0, 0], ["Cu", "1b", 0.5, 0.5, 0], ["Cu", "2g", 0, 0.5, 0.6295], ["Sb", "1c", 0.5, 0.5, 0.5], ["Sb", "1d", 0, 0, 0.5], ["Sb", "2g", 0, 0.5, 0.8765]], "relaxed_in": "r²SCAN", "starting_structure": "a calculated one from the Alexandria database"}, "ground_state": {"method": "r²SCAN", "program": "dft", "energy_above_hull_meV_per_atom": 121, "magnetic_order": "none"}, "notes_on_the_results": {"notes": ["The plasma frequency is 4.26 eV in the ab plane and 2.20 along c, with a root mean square of 3.70. On their own k-mesh, these sums have 0.36 states per eV and atom at the Fermi level.", "The resistivity times λ is 17.7 × 10⁻¹⁶ Ω m² in the ab plane and 50.8 along c, with a harmonic mean of 22.7."]}, "run_times": {"this_property": ["r²SCAN single point with band energies (10 atoms, 196 k-points, bands at 40 k-points): 43 s on 4 vCPUs (Intel Xeon).", "r²SCAN single point with band energies, 9 runs (10 atoms, 196 k-points): from 19 s (bands at 105 k-points) to 81 s (bands at 735 k-points) on 16 vCPUs (Intel Xeon), summing to 8.7 min.", "BoltzTraP2, band interpolation and Boltzmann transport, 5 runs (10 atoms, 6 bands): from 5 s (40 irreducible k-points) to 19 s (1,470 irreducible k-points) on 4 vCPUs (AMD EPYC), summing to 44 s.", "Together these used 2.4 vCPU-hours."]}}